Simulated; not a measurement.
{"formula": "Nb2Ir2InBi", "space_group": "I-42d", "property": "refractive index and optical absorption", "method": {"name": "r²SCAN by independent particles, moved to HSE06's gap, without excitons, local fields, phonons or spin–orbit coupling", "program": "dft", "known_error": "In our tests on 54 crystals with direct gaps over 1.2 eV, it missed the refractive index measured below the gap by 3% on average, while Abbe numbers were about a quarter too high, and absorption near the edge was often only half the measured."}, "notes": ["If p, d or f levels of Ir and Bi form a band edge, spin–orbit coupling mixes them, which can brighten a weak or forbidden transition, though not one that parity forbids, and can shrink the spread between polarisations.", "The onsets share the error of HSE06's gap. In our tests on nine compounds of Pd, Pt or Ir without moments, none an oxide, fluoride or chloride, HSE06 missed the measured gap by 0.3 eV on average, either way.", "The remaining notes are on the crystal's structure and ground state.", "In an intermetallic compound, boride, carbide or silicide of a transition metal, the gap in r²SCAN can be too wide as well as too narrow."], "structure": {"cell": {"a": 6.257, "c": 12.548}, "sites": [["Nb", "8c", 0, 0, 0.2448], ["Ir", "8d", 0.2481, 0.25, 0.125], ["In", "4a", 0, 0, 0], ["Bi", "4b", 0, 0, 0.5]], "relaxed_in": "r²SCAN", "starting_structure": "a calculated one from the Open Quantum Materials Database"}, "values": {"refractive_index_at_long_wavelengths": 4.39, "electronic_permittivity": 19.3, "refractive_index_at_589_nm": 6.15, "refractive_index_at_589_nm_by_polarisation": {"across c": 6.08, "along c": 6.3}, "birefringence_at_long_wavelengths": 0.001, "birefringence_at_589_nm": 0.227, "abbe_number": null, "onset_of_direct_absorption_at_1_per_μm_eV": 1.47, "onset_above_band_gap_eV": 0.42, "onset_of_direct_absorption_at_10_per_μm_eV": 1.91, "direct_absorption_at_589_nm_per_μm": 28, "efficiency_of_an_ideal_solar_cell_0.5_μm_thick_by_direct_absorption_percent": 22.6}, "ground_state": {"method": "r²SCAN", "program": "dft", "energy_above_hull_meV_per_atom": 21, "magnetic_order": "none"}, "notes_on_the_results": {"notes": ["Every transition is moved up by 0.42 eV, which makes the least direct gap 1.04 eV, as in HSE06. That is also its band gap.", "The transition across r²SCAN's least direct gap, at Γ, is weak: its Kane energy 2|p|²/m is 0.36 eV, as a mean over polarisations (0.54 across c and 0.00 along c). That is summed over the 2 transitions within about 0.03 eV of the lowest. The first transition at that point whose mean Kane energy is 1 eV or more lies 1.00 eV higher.", "Direct absorption that is under 1 per μm, but can still matter in a thick piece, begins at the least direct gap of 1.04 eV.", "Some polarisation reaches 1 per μm at 1.45 eV, and at 1.63 eV all of them do, a spread of 0.18 eV. By axis, it is first reached at 1.45 eV across c and 1.63 eV along c.", "Up to 8 eV, the mean ε₂, smoothed by 0.1 eV, has peaks of 35 at 2.5 eV and 18 at 4.9 eV.", "Light of 589 nm lies above the direct gap, so the index there is the real part of a complex one, which we haven't tested and which can change fast with the wavelength. The mean index doesn't rise from 656 nm to 486, where it is 5.98 and 5.32, so it has no Abbe number.", "Sunlight (AM1.5G) offers 46.0 mA/cm² above the band gap of 1.04 eV, of which a film 500 nm thick on a mirror, with no reflection at its front, absorbs 33.0. With only the radiative loss of a perfect absorber with that gap, a film's efficiency would be 22.6%."]}, "run_times": {"this_property": ["HSE06 single point with band energies (12 atoms, 75 k-points, bands at 5 k-points): 50 s on 16 vCPUs (AMD EPYC).", "r²SCAN single point with independent-particle optics (12 atoms, 147 k-points, 176 bands, k·p interpolation between the k-points): 1.7 min on 4 vCPUs (AMD EPYC).", "r²SCAN single point with independent-particle optics (12 atoms, 147 k-points, 1 k-point for the optics, 58 empty bands): 35 s on 4 vCPUs (AMD EPYC).", "Together these used 22 vCPU-minutes."]}}